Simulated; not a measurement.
{"guest": "Mg", "face": "NiSi₂(111)", "about": "Mg in place of Ni, from the face inwards. That bears on whether it gathers at the face of a growing film of NiSi2, or is buried in it. The face was cut from the crystal with a = 5.44 Å, with Si outermost.", "method": "Plane-wave PAW DFT in VASP 6.6.1, with its usual datasets at 450 eV. rev-vdW-DF2 made the structures, from the proposals of the learned potential PET-MAD. RPBE, BEEF-vdW and r²SCAN+rVV10 are single points on those, with all lengths scaled to each one's own lattice. The face is an ideal one, in a small cell with no other defect, and energies are electronic unless they say otherwise. The slab is Ni16Si32, 10.9 Å thick with its lowest 16 atoms held, in a cell of 0.51 nm² by 24.5 Å. Its k-mesh is 3×3 for structures and 5×5 for energies, which are extrapolated from a Gaussian smearing of 0.2 eV, and have a dipole correction. The slab's runs have no spin, and each state was tested for a magnet from one start in rev-vdW-DF2. Against rev-vdW-DF2's, lengths are +0.8% in RPBE, +0.3% in BEEF-vdW, -1.0% in r²SCAN+rVV10. The guest is counted from solid Mg, and the atom that it replaces from ferromagnetic solid Ni, which needn't be in equilibrium with this compound.", "search": "One Ni atom was replaced in each of 2 of its planes. At each site, PET-MAD relaxed 32 starts up to 1.5 Å off the site, and DFT the lowest one or two that stayed within 2.4 Å of it and left the other atoms on theirs. Any structure in which whole planes of the film had slid was set aside, even if lower, since these values are for the unfaulted film. The guest may be lower between the atoms, on top of the face, or where a neighbour has filled the site, none of which is sought here, and nor is any barrier.", "known_errors": ["Our check against measurements, mostly quoted ones, had only lone atoms in pure metals, with no halogen and only two on a lattice site. It added the interstitials' zero-point energies. For the deepest H's energy against the enthalpy of solution in the bulk, in 14 cases (H), rev-vdW-DF2 was off by a mean 0.11 eV (24% of their mean size), and by 21% in the changes between them, which met our mark. The first figure is 42% in RPBE, 52% in BEEF-vdW and 23% in r²SCAN+rVV10. For the face's state against the deepest, beside the enthalpy of segregation, in 15 cases (C, S, Si and H), rev-vdW-DF2 was off by a mean 0.29 eV (23% of their mean size), and by 56% in the changes between them, which missed our mark. The first figure is 25% in RPBE, 25% in BEEF-vdW and 30% in r²SCAN+rVV10. Those on a lattice site were off by 0.70 eV (50%) and 0.75 eV (79%), against measurements that we had marked beforehand as weak.", "In random samples, the differences between a case's states and tops moved by a mean 0.01 eV (1% of their mean size) and at most 0.10 eV, in 174 cases, with two more k-points each way in rev-vdW-DF2. Lone atoms' formation energies then moved by a mean 0.01 eV (1% of their mean size) and at most 0.14 eV, in 171 cases. The Bader charges' grid wasn't tested.", "Our DFT code, a second code with its own datasets, differed on the energies between states and tops by a mean 0.02 eV (1% of their mean size) and at most 0.14 eV, in 122 cases, and in r²SCAN+rVV10 by a mean 0.02 eV (1% of their mean size) and at most 0.15 eV, in 122 cases. It didn't repeat the formation energies.", "On lattice sites, a larger slab moved those differences in rev-vdW-DF2 by a mean 0.11 eV (13% of their mean size) and at most 0.53 eV, in 18 cases, and the formation energies by a mean 0.09 eV (5% of their mean size) and at most 0.59 eV, in 20 cases.", "Between the atoms, a larger slab moved those differences in rev-vdW-DF2 by a mean 0.08 eV (4% of their mean size) and at most 0.37 eV, in 9 cases, and the formation energies by a mean 0.05 eV (4% of their mean size) and at most 0.20 eV, in 9 cases.", "With three times the starts, on the same potential, 1 of 119 states and 1 of 15 tops were new or over 0.05 eV lower."], "sites": [{"site_under_the_outermost_atoms_Å": 0.7, "the_guest_lies": "beside or over the vacancy, rather than in it", "formation_energy_eV": {"rev-vdW-DF2": 1.57, "RPBE": 1.79, "BEEF-vdW": 1.65, "r²SCAN+rVV10": 1.85, "range": "0.28 eV, 16% of their mean size", "signs": "agree"}, "energy_over_that_at_3.8_Å_eV": {"rev-vdW-DF2": -2.13, "RPBE": -1.9, "BEEF-vdW": -1.97, "r²SCAN+rVV10": -2.58, "range": "0.68 eV, 32% of their mean size", "signs": "agree"}, "in_rev-vdW-DF2": {"move_off_the_site_Å": 1.94, "height_over_the_clean_face's_outermost_atoms_Å": 1.22, "nearest_neighbours_Å": {"Si": [2.6, 2.6, 2.6]}, "bader_charge_e": 1.3, "largest_move_of_a_film_atom_Å": 0.18, "it_and_its_neighbours_Å": "Mg 0.00 0.00 1.22; Si 1.93 -1.27 0.02; Si 0.13 2.31 0.02; Si -2.07 -1.04 0.02"}}, {"site_under_the_outermost_atoms_Å": 3.8, "the_guest_lies": "in the site", "formation_energy_eV": {"rev-vdW-DF2": 3.7, "RPBE": 3.69, "BEEF-vdW": 3.62, "r²SCAN+rVV10": 4.43, "range": "0.81 eV, 21% of their mean size", "signs": "agree"}, "in_rev-vdW-DF2": {"move_off_the_site_Å": 0.24, "height_over_the_clean_face's_outermost_atoms_Å": -3.57, "nearest_neighbours_Å": {"Si": [2.53, 2.53, 2.54, 2.56, 2.56, 2.58, 2.58, 2.62]}, "bader_charge_e": 1.47, "largest_move_of_a_film_atom_Å": 0.56, "it_and_its_neighbours_Å": "Mg 0.00 0.00 -3.57; Si 2.01 -1.42 -2.98; Si 0.20 2.44 -2.93; Si -2.13 -1.02 -2.63; Si -2.08 0.99 -4.69; Si 0.20 -2.32 -4.63; Si 1.98 1.35 -4.53; Si -0.38 -0.09 -1.01; Si -0.06 -0.02 -6.19"}}], "doubts": ["Some of these results are doubtful; see the notes after them."], "notes_on_the_results": {"doubts": ["The state at 3.8 Å isn't the lowest that was found. A structure with one of the film's atoms moved by over 1.5 Å lies 0.97 eV lower, in rev-vdW-DF2 on the structures' mesh, and such structures weren't sought for themselves."]}, "run_times": ["a search with the learned potential PET-MAD, 3 runs (48 atoms): 31 to 101 s each on 16 vCPUs (AMD EPYC).", "rev-vdW-DF2 single point on a slab in our DFT code, 3 runs (48 atoms): 34 to 43 s each on 16 vCPUs (AMD EPYC, Intel Xeon).", "r²SCAN+rVV10 single point on a slab in our DFT code, 3 runs (48 atoms): 73 to 142 s each on 16 vCPUs (AMD EPYC, Intel Xeon)."]}